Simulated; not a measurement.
{"material": "amorphous Ba₀.₈La₀.₂O₁.₁ on Si", "family": "amorphous insulators on silicon, germanium and other cubic channels", "design": {"channel": "Si", "host": "Ba", "guest": "La", "share": 0.2, "nitrogen": 0}, "what": "one cell of amorphous Ba₀.₈La₀.₂O₁.₁", "formula": "Ba32La8O44", "method": "Quenched from the melt with the learned potential PET-MAD, which also gave the vibrations, and relaxed with its cell in r²SCAN (our DFT code). The gap with vibrations is from one snapshot, so its difference from the gap at rest is noisy. A gap is at Γ. It passes over one filled level for every 20 anions, and up to as many empty ones that are spread over fewer than ten atoms. Our DFT code is version 0.2.0, and VASP is version 6.6.1, in our patched build r10. PET-MAD gives forces in two ways, as the gradient of its energy and by a quicker direct prediction, which needn't agree with it. This cell was quenched with the gradient, and the glasses in the method's own check against measurements with the direct forces. The optical permittivity is from r²SCAN in VASP.", "check_against_measurements": {"summary": "This method failed its check, against internal photoemission from one group on 12 channels and photoemission from seven groups on silicon. Between channels, a change in the insulator's conduction edge over the channel's valence edge was 0.68 eV off (root mean square), where 0.5 was allowed and predicting no change gives 0.70. A change of insulator was 0.69 eV off for electrons, against 0.64, and 0.87 for holes, against 0.92. Without silica, both were about twice as far off as predicting no change. Against internal photoemission, the conduction edges of insulators other than silica lay 0.5 eV too low on silicon, on average, and 0.5 eV too high on germanium. Barriers for holes were 0.7 eV too high on average, and Al₂O₃'s and HfO₂'s on silicon 0.9 to 2.3 eV too high. Nine of the alloy channels weren't compared, SiGe among them. The channel's gap, which the barrier for electrons subtracts, is unchecked, as are the density, the permittivity and the bonds.", "properties": {}}, "caveats": ["By our own rule, a cell is partly crystallised if its cations' strongest Bragg peak is over half a perfect crystal's. Glassy ones have 0.15 to 0.4 of it, and some lie between.", "The hybrid's gaps of these glasses can miss those of real films by about 2 eV either way. Silica's is 9.9 eV against a measured 8.9 (Afanas'ev and Stesmans, 2000)."], "quench_ps": 14.4, "partly_crystallised": false, "density_g_cm3": 5.583, "optical_permittivity_zz": 3.878, "gap_ev": {"r2scan": 3.018, "hse06": 3.88, "dielectric_dependent_pbe0": 4.669, "dielectric_dependent_pbe0_with_vibrations": 4.341}, "cations": {"Ba": {"anions_around": 4.938, "median_bond_angstrom": 2.67}, "La": {"anions_around": 5.625, "median_bond_angstrom": 2.425}}, "largest_force_left_ev_angstrom": 0.034, "structure_from_learned_potential": {"lattice_angstrom": [[12.242, 0.0, 0.0], [0.0, 12.242, 0.0], [0.0, 0.0, 12.242]], "sites_fractional": [["O", 0.0395, 0.1135, 0.945], ["O", 0.9818, 0.6318, 0.1484], ["O", 0.4529, 0.9539, 0.179], ["O", 0.7664, 0.4812, 0.2872], ["Ba", 0.7876, 0.9405, 0.4764], ["Ba", 0.4111, 0.201, 0.8582], ["O", 0.7644, 0.1644, 0.4827], ["Ba", 0.3507, 0.9548, 0.654], ["Ba", 0.6474, 0.6754, 0.2929], ["O", 0.783, 0.8252, 0.2242], ["Ba", 0.1538, 0.044, 0.3731], ["Ba", 0.5158, 0.4491, 0.2066], ["Ba", 0.4526, 0.4276, 0.67], ["O", 0.6535, 0.8681, 0.0167], ["Ba", 0.4534, 0.7766, 0.0526], ["O", 0.4257, 0.6933, 0.2933], ["O", 0.4824, 0.6103, 0.7712], ["La", 0.6508, 0.9596, 0.1832], ["O", 0.0908, 0.1413, 0.5447], ["O", 0.3546, 0.0431, 0.452], ["O", 0.1382, 0.5775, 0.3929], ["O", 0.7369, 0.89, 0.6625], ["Ba", 0.9398, 0.2713, 0.5225], ["O", 0.6644, 0.3991, 0.7164], ["Ba", 0.6031, 0.5226, 0.9091], ["Ba", 0.2892, 0.4376, 0.9975], ["O", 0.2668, 0.1728, 0.0283], ["O", 0.3994, 0.8956, 0.8554], ["O", 0.1551, 0.8685, 0.6638], ["O", 0.6165, 0.134, 0.8779], ["O", 0.4868, 0.2014, 0.6471], ["Ba", 0.1349, 0.476, 0.6346], ["O", 0.9131, 0.283, 0.7259], ["La", 0.0986, 0.2, 0.1247], ["O", 0.0791, 0.3812, 0.0384], ["Ba", 0.608, 0.7052, 0.6418], ["Ba", 0.7022, 0.1973, 0.7032], ["Ba", 0.0837, 0.2855, 0.8486], ["O", 0.6046, 0.9348, 0.3756], ["Ba", 0.6078, 0.9372, 0.8357], ["Ba", 0.6836, 0.2623, 0.0101], ["O", 0.9522, 0.8233, 0.9214], ["O", 0.415, 0.7829, 0.5347], ["O", 0.3078, 0.4095, 0.4887], ["O", 0.9995, 0.3388, 0.2746], ["O", 0.3041, 0.4665, 0.2109], ["O", 0.8131, 0.4424, 0.9755], ["Ba", 0.5454, 0.1365, 0.4518], ["La", 0.8446, 0.4691, 0.7614], ["O", 0.0316, 0.0285, 0.1853], ["Ba", 0.9828, 0.8291, 0.2477], ["O", 0.4906, 0.3524, 0.0186], ["La", 0.4135, 0.8797, 0.3628], ["Ba", 0.2839, 0.2178, 0.5814], ["O", 0.2081, 0.8339, 0.3515], ["O", 0.7503, 0.1118, 0.1363], ["La", 0.9233, 0.4549, 0.1311], ["La", 0.3737, 0.6055, 0.4615], ["O", 0.014, 0.5654, 0.7727], ["La", 0.1411, 0.7609, 0.5112], ["O", 0.2253, 0.211, 0.2718], ["Ba", 0.0641, 0.6498, 0.9511], ["O", 0.5943, 0.6247, 0.0972], ["Ba", 0.7868, 0.2405, 0.2857], ["Ba", 0.4053, 0.1656, 0.1813], ["O", 0.5779, 0.2667, 0.2921], ["Ba", 0.6852, 0.4157, 0.4852], ["O", 0.9565, 0.7897, 0.4621], ["Ba", 0.2206, 0.9912, 0.9463], ["O", 0.2777, 0.3725, 0.7746], ["O", 0.2333, 0.1005, 0.7667], ["O", 0.5562, 0.5653, 0.4874], ["Ba", 0.7824, 0.7096, 0.0234], ["Ba", 0.2261, 0.6644, 0.2115], ["Ba", 0.928, 0.5809, 0.3943], ["Ba", 0.9028, 0.7659, 0.7262], ["Ba", 0.0494, 0.0368, 0.7129], ["O", 0.2683, 0.6561, 0.9955], ["O", 0.7557, 0.645, 0.8003], ["O", 0.8722, 0.4776, 0.5601], ["La", 0.1923, 0.392, 0.3325], ["Ba", 0.8952, 0.0006, 0.018], ["O", 0.2475, 0.6291, 0.6062], ["Ba", 0.3098, 0.7083, 0.7876]]}, "structure_after_r2scan": {"lattice_angstrom": [[11.998, -0.016, 0.134], [-0.016, 12.516, -0.267], [0.134, -0.267, 12.307]], "sites_fractional": [["O", 0.0282, 0.1178, 0.9437], ["O", 0.9812, 0.6243, 0.1624], ["O", 0.4516, 0.9556, 0.1784], ["O", 0.7655, 0.4823, 0.2859], ["Ba", 0.7851, 0.9308, 0.4826], ["Ba", 0.4083, 0.2054, 0.8507], ["O", 0.765, 0.1545, 0.4794], ["Ba", 0.3459, 0.9533, 0.6539], ["Ba", 0.6454, 0.6851, 0.2979], ["O", 0.7843, 0.8295, 0.2229], ["Ba", 0.1532, 0.0481, 0.3639], ["Ba", 0.5305, 0.4492, 0.2076], ["Ba", 0.446, 0.4348, 0.6692], ["O", 0.656, 0.8683, 0.0165], ["Ba", 0.4553, 0.7741, 0.0464], ["O", 0.4261, 0.6944, 0.2966], ["O", 0.481, 0.6148, 0.7858], ["La", 0.6497, 0.9568, 0.1856], ["O", 0.0846, 0.1394, 0.5407], ["O", 0.3485, 0.042, 0.4584], ["O", 0.1466, 0.5775, 0.3966], ["O", 0.7434, 0.8777, 0.6708], ["Ba", 0.9382, 0.2711, 0.5184], ["O", 0.6626, 0.4119, 0.7111], ["Ba", 0.6019, 0.5158, 0.9143], ["Ba", 0.2951, 0.4357, 0.0012], ["O", 0.2688, 0.1753, 0.0223], ["O", 0.3965, 0.8946, 0.8511], ["O", 0.1412, 0.8702, 0.6697], ["O", 0.6168, 0.1366, 0.8632], ["O", 0.4879, 0.2149, 0.6371], ["Ba", 0.1317, 0.4769, 0.6294], ["O", 0.9148, 0.2891, 0.7211], ["La", 0.0988, 0.2039, 0.1238], ["O", 0.0824, 0.3838, 0.0405], ["Ba", 0.626, 0.6909, 0.6645], ["Ba", 0.6969, 0.21, 0.6928], ["Ba", 0.0834, 0.284, 0.8495], ["O", 0.5986, 0.9246, 0.3773], ["Ba", 0.6103, 0.9393, 0.8386], ["Ba", 0.6958, 0.2555, 0.9996], ["O", 0.9693, 0.8132, 0.9392], ["O", 0.3624, 0.7902, 0.5181], ["O", 0.3042, 0.4077, 0.4903], ["O", 0.9982, 0.3321, 0.2679], ["O", 0.3131, 0.463, 0.2161], ["O", 0.8146, 0.4433, 0.9745], ["Ba", 0.5424, 0.1341, 0.4456], ["La", 0.8474, 0.4716, 0.7584], ["O", 0.0335, 0.034, 0.1812], ["Ba", 0.9896, 0.8288, 0.2459], ["O", 0.5009, 0.3466, 0.0213], ["La", 0.4016, 0.8803, 0.3563], ["Ba", 0.2803, 0.2172, 0.5809], ["O", 0.1969, 0.8373, 0.3401], ["O", 0.7412, 0.1118, 0.1324], ["La", 0.9169, 0.4531, 0.1357], ["La", 0.3724, 0.6049, 0.4607], ["O", 0.0167, 0.5743, 0.7728], ["La", 0.1498, 0.7657, 0.5107], ["O", 0.2309, 0.2124, 0.268], ["Ba", 0.0643, 0.6329, 0.9627], ["O", 0.596, 0.6288, 0.0987], ["Ba", 0.7885, 0.2318, 0.2854], ["Ba", 0.4133, 0.1709, 0.1691], ["O", 0.5804, 0.2745, 0.3037], ["Ba", 0.6823, 0.421, 0.4769], ["O", 0.9585, 0.7881, 0.4569], ["Ba", 0.212, 0.9941, 0.937], ["O", 0.2794, 0.3707, 0.7807], ["O", 0.2286, 0.1034, 0.7609], ["O", 0.56, 0.5756, 0.4889], ["Ba", 0.7846, 0.7089, 0.0262], ["Ba", 0.2286, 0.6552, 0.2141], ["Ba", 0.9317, 0.5842, 0.3949], ["Ba", 0.9225, 0.7658, 0.7399], ["Ba", 0.0381, 0.0437, 0.7058], ["O", 0.2707, 0.6495, 0.0007], ["O", 0.7613, 0.6424, 0.8094], ["O", 0.8796, 0.4761, 0.5583], ["La", 0.1965, 0.39, 0.333], ["Ba", 0.898, 0.9931, 0.0249], ["O", 0.2495, 0.6247, 0.6126], ["Ba", 0.3017, 0.7095, 0.7945]]}, "run_times": ["r²SCAN and HSE06 on the channel's crystal in our DFT code (8 atoms): 26 s on 16 vCPUs (Intel Xeon).", "melt and quench of the insulator on the channel with PET-MAD, 10 runs (209 atoms): 511 to 1,173 s each on 16 vCPUs (AMD EPYC, Intel Xeon).", "r²SCAN relaxation of the stack in our DFT code, 10 runs (209 atoms): 166 to 552 s each on 16 vCPUs (AMD EPYC, Intel Xeon).", "melt, quench and vibrations of the glass with PET-MAD, on its energy's gradient, 6 runs (84 atoms): 1,985 to 2,162 s each on 4 vCPUs (AMD EPYC).", "r²SCAN relaxation of the glass in our DFT code, 6 runs (84 atoms): 263 to 929 s each on 16 vCPUs (AMD EPYC, Intel Xeon).", "levels of the glass in our DFT code, once with HSE06 and twice with dielectric-dependent PBE0, 6 runs (84 atoms): 376 to 564 s each on 16 vCPUs (Intel Xeon)."]}